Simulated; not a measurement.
{"subject": "A step of wet etching: the Si–Si bond of SiF₃–SiH₃, attacked in water by NH₂O⁻, with 3 further water molecules", "context": "The cluster is a free molecule that stands for one site of silicon, with no lattice to hold it. The etchant is met in alkalis with hydroxylamine. Clusters and etchants are crossed systematically, so this needn't be a workable etch, and one step's rate isn't a film's etch rate.", "cluster_smiles": "F[Si:1](F)(F)[SiH3:2]", "etchant_smiles": "[O-:3]N", "numbered_atoms": "1 is the centre, 2 leaves it, and 3 or an atom like it attacks. Protons on N, O, S and halogens are free to move, so the names are of the starting forms.", "total_charge": -1, "method": {"search": "A learned potential (OrbMol-v2), with a correction for the solvent that we fitted to DFT, searched at random for the complexes, intermediates and saddles, with protons passing directly or by way of the other molecules. It kept only paths on which the named etchant breaks the named bond, though a water may bind the centre too, and which leave the cluster's other bonds whole. So an attack by another of the molecules, on another bond or on a capping group may be faster. Most of that search ran on a quicker network that we taught to copy the potential, which then refined the lowest. All structures are closed shells, so no path by way of radicals, or of the solid's own electrons and holes, was searched.", "structures_and_vibrations": "B3LYP-D4 in PySCF, in a C-PCM continuum of water with SMD's radii (but at least 2 Å for metals), then converged the lowest candidates, followed each saddle downhill to both its ends by relaxations in short steps, and gave the vibrations, by differences of its forces. Its basis is def2-SVP on H to F, and def2-TZVP on heavier atoms without the main groups' f functions, with diffuse functions on N, chalcogens and halogens. Every structure, vibration and energy here is from DFT or beyond. ", "energies": "Final energies are single points by PySCF, in the def2-TZVPD basis with density fitting, in SMD's continuum of water at 25 °C, with SMD18's radii for Br and I and at least 2 Å for each metal. Elements past Kr have def2's scalar-relativistic core potentials, and there is no other relativity, no spin–orbit coupling and no counterpoise correction. The second continuum is C-PCM, with 1.2 times the van der Waals radii (1.32 Å for H, and at least 2.4 Å for metals) and no surface tensions. The values in a vacuum are on the same structures. There most ions with two or more negative charges don't bind their last electrons, which only the basis holds in. CCSD(T) is a composite estimate of its basis limit in a vacuum, with ωB97M-V's solvation energy added: Hartree–Fock in quadruple zeta, MP2's correlation extrapolated from triple and quadruple zeta (both by PySCF), and Psi4's DLPNO-CCSD(T) less its local MP2 in triple zeta, with its normal cut-offs, but for a tight one on pairs and looser ones on triples. The bases are jun-cc-pV(n+d)Z for H, B to F and Al to Cl, cc-pwCVnZ for the d block, and aug-cc-pwCVnZ less its highest diffuse shell for the heavier p block, with core potentials from Cu on. The d block's outer cores and the heavier p block's d shells are correlated, and other cores are frozen. On 14 small reactions of ours, the local approximation was 0.014 eV (0.6% of their mean size) from canonical CCSD(T) on average, and at most 0.04 eV (3%), and bound every complex a little too weakly.", "charges_and_bond_orders": "Charges, Wiberg's bond orders (both in intrinsic atomic orbitals) and frontier levels are ωB97M-V's in SMD. Atoms are numbered by their lines in that point's own structure, and angles are in degrees.", "free_energies": "A free energy adds to each method's energy the zero-point and thermal terms of a rigid rotor and harmonic oscillator, with Grimme's free-rotor entropy for soft modes, at 1 mol/L. Each state is the lowest arrangement that was found for it, with no symmetry number or entropy of conformers, so values are for one bond. Changes of conformer and of hydrogen bonds, the moves of protons away from an intermediate's centre or within the reactants' and products' complexes, and a metal's uptake of water are all taken to be fast.", "barriers_and_rates": "The barrier is the largest rise in free energy along the path, from the separate reactants, their complex, or any intermediate that is reached before that rise's top. B3LYP-D4, with estimated thermal terms, judges which minima off the path are so reached. But where such a minimum seemed deep enough to raise the barrier, and its way in lay within about 30 kJ/mol of that top, ωB97M-V at 25 °C settles it for all methods. Every method's barrier is along the path that is lowest by ωB97M-V, which needn't be its own lowest. Rates are Eyring's, with no tunnelling or recrossing. The continuum is that of pure water at 25 °C at every temperature, which is a rough stand-in for a hot or concentrated bath, and its own entropy is counted in the energy. Bringing molecules together costs a gas's entropy here, so a barrier from the separate reactants probably grows too fast with temperature, by roughly 15 kJ/mol in 100 K, and these rates give no reliable activation energy."}, "known_errors": "These calculations missed their check against measurements, in every method. On 31 measured rates of molecules in water, ωB97M-V's barriers are 13 kJ/mol (17%) off on average, which is over a hundredfold in rate. It orders 49 of 53 clearly different pairs of molecules' rates rightly, but its differences are about as far off as the measured ones are large. Against 19 etch rates of Si, Ge and their compounds, each taken as one site's barrier, it's 27 kJ/mol (30%) off, and orders only 16 of 21 clear pairs rightly, so it doesn't predict selectivities. Its 22 activation energies are 30 kJ/mol (51%) too low on average. No molecule tested an oxidation, fluoride's attack on Si, or any bond of Si or Ge but Si–O, and nothing tested HfO₂, ZrO₂, a low-k film or any III–V compound but AlN. For Si–Si and Si–H bonds, ωB97M-V's barriers are 4 kJ/mol (5%) off on average against five etch rates of silicon, in baths with no oxidant. In our own tests, three new searches in place of the one, with an earlier and less thorough way of following them up, moved 102 barriers by 4 kJ/mol (6%) on average, 13 of them by over 10, and by at most 26. Converging and vibrating the structures again in a triple-zeta basis on every atom moved 21 smaller cases' barriers by 1.2 kJ/mol (1.4%) on average, and by at most 4. The forces leave out the grid's response. Adding it, on a finer grid, moved 34 structures' free energies by 0.3 kJ/mol on average (0.4% of a typical barrier), and by at most 3.", "separate_reactants": {"about": "The zero of every level is the cluster alone at 1 mol/L, and the etchant together with its waters at 1 mol/L, each in the continuum. The etchant's waters are arranged as in a further search, for forms with fewer hydrogen bonds, whose softer vibrations lower the free energy. ", "cluster": {"centre": "Si2", "centre's_charge": 1.7, "centre's_neighbours": [{"atoms": "Si2–Si5", "group": "SiH₃, which leaves", "length_ang": 2.333, "bond_order": 0.93, "charge": 0.36}, {"atoms": "Si2–F1", "group": "F", "length_ang": 1.603, "bond_order": 0.65, "charge": -0.58, "hydrogen_bonds_accepted": 0, "angle_from_the_leaving_atom": 114}, {"atoms": "Si2–F3", "group": "F", "length_ang": 1.603, "bond_order": 0.65, "charge": -0.58, "hydrogen_bonds_accepted": 0, "angle_from_the_leaving_atom": 114}, {"atoms": "Si2–F4", "group": "F", "length_ang": 1.603, "bond_order": 0.65, "charge": -0.58, "hydrogen_bonds_accepted": 0, "angle_from_the_leaving_atom": 114}], "highest_filled_eV": -11.341, "lowest_empty_eV": 0.839}, "etchant_with_its_waters": {"molecules": "H₂NO⁻ + 3 H₂O", "highest_filled_eV": -8.154, "imaginary_modes_counted_as_real_per_cm": ["20i"]}}, "mechanism": "associative: the centre takes a new group, and the bond breaks afterwards", "lowest_path_found": [{"point": "the reactants' complex", "molecules": "Si₂H₃F₃ + H₂NO⁻ + 3 H₂O", "free_energy_at_25_C_kJ_per_mol": {"ωB97M-V": 44.3, "PBE0-D3(BJ)": 47.1, "r²SCAN-D4": 42.2, "LC-ωPBE-D3(BJ)": 49.0, "CCSD(T)": 50.0, "ωB97M-V in C-PCM": 50.1}, "energy_without_thermal_terms_by_ωB97M-V_kJ_per_mol": -23.7, "centre": "Si2", "centre's_charge": 1.67, "centre's_neighbours": [{"atoms": "Si2–Si5", "group": "SiH₃, which leaves", "length_ang": 2.332, "bond_order": 0.94, "charge": 0.36}, {"atoms": "Si2–F1", "group": "F", "length_ang": 1.604, "bond_order": 0.64, "charge": -0.57, "hydrogen_bonds_accepted": 0, "angle_from_the_leaving_atom": 119}, {"atoms": "Si2–F3", "group": "F", "length_ang": 1.609, "bond_order": 0.64, "charge": -0.58, "hydrogen_bonds_accepted": 0, "angle_from_the_leaving_atom": 110}, {"atoms": "Si2–F4", "group": "F", "length_ang": 1.605, "bond_order": 0.64, "charge": -0.58, "hydrogen_bonds_accepted": 0, "angle_from_the_leaving_atom": 114}]}, {"point": "held point 1", "what": "No lower saddle was found for this part, in which Si2–N7 forms. In its place this is the structure relaxed with Si2–N7 held apart, from which DFT falls to the bonded side when it's let go.", "force_left_on_that_bond_eV_per_ang": 0.07, "free_energy_at_25_C_kJ_per_mol": {"ωB97M-V": 46.3, "PBE0-D3(BJ)": 48.4, "r²SCAN-D4": 45.1, "LC-ωPBE-D3(BJ)": 48.7, "CCSD(T)": 51.4, "ωB97M-V in C-PCM": 51.7}, "energy_without_thermal_terms_by_ωB97M-V_kJ_per_mol": -12.5, "centre": "Si2", "centre's_charge": 1.68, "centre's_neighbours": [{"atoms": "Si2–Si5", "group": "SiH₃, which leaves", "length_ang": 2.331, "bond_order": 0.94, "charge": 0.35}, {"atoms": "Si2–F1", "group": "F", "length_ang": 1.603, "bond_order": 0.64, "charge": -0.57, "hydrogen_bonds_accepted": 0, "angle_from_the_leaving_atom": 118}, {"atoms": "Si2–F3", "group": "F", "length_ang": 1.608, "bond_order": 0.64, "charge": -0.58, "hydrogen_bonds_accepted": 0, "angle_from_the_leaving_atom": 111}, {"atoms": "Si2–F4", "group": "F", "length_ang": 1.604, "bond_order": 0.64, "charge": -0.58, "hydrogen_bonds_accepted": 0, "angle_from_the_leaving_atom": 114}, {"atoms": "Si2–N7", "group": "NH₂(O)", "length_ang": 3.768, "bond_order": 0, "charge": -0.5, "hydrogen_bonds_accepted": 0, "angle_from_the_leaving_atom": 78}]}, {"point": "intermediate 1", "what": "an adduct", "molecules": "Si₂H₅NOF₃⁻ + 3 H₂O", "free_energy_at_25_C_kJ_per_mol": {"ωB97M-V": -32.4, "PBE0-D3(BJ)": -30.9, "r²SCAN-D4": -31.8, "LC-ωPBE-D3(BJ)": -35.6, "CCSD(T)": -28.0, "ωB97M-V in C-PCM": -26.4}, "energy_without_thermal_terms_by_ωB97M-V_kJ_per_mol": -101.8, "centre": "Si2", "centre's_charge": 1.63, "centre's_neighbours": [{"atoms": "Si2–Si5", "group": "SiH₃, which leaves", "length_ang": 2.354, "bond_order": 0.89, "charge": 0.29}, {"atoms": "Si2–F1", "group": "F", "length_ang": 1.645, "bond_order": 0.58, "charge": -0.6, "hydrogen_bonds_accepted": 0, "angle_from_the_leaving_atom": 124}, {"atoms": "Si2–F3", "group": "F", "length_ang": 1.69, "bond_order": 0.53, "charge": -0.64, "hydrogen_bonds_accepted": 0, "angle_from_the_leaving_atom": 93}, {"atoms": "Si2–F4", "group": "F", "length_ang": 1.64, "bond_order": 0.59, "charge": -0.6, "hydrogen_bonds_accepted": 0, "angle_from_the_leaving_atom": 123}, {"atoms": "Si2–N7", "group": "NH₂(O)", "length_ang": 1.969, "bond_order": 0.43, "charge": -0.4, "hydrogen_bonds_accepted": 0, "angle_from_the_leaving_atom": 91}]}, {"point": "saddle 1", "what": "Between the two ends of its descents, Si2–O9 forms and H19 moves from O9 to O6.", "unstable_mode_per_cm": "117i", "that_mode_mostly_changes": ["Si2–O9"], "free_energy_at_25_C_kJ_per_mol": {"ωB97M-V": -9.9, "PBE0-D3(BJ)": -7.0, "r²SCAN-D4": -11.0, "LC-ωPBE-D3(BJ)": -10.5, "CCSD(T)": 0.2, "ωB97M-V in C-PCM": -9.5}, "energy_without_thermal_terms_by_ωB97M-V_kJ_per_mol": -81.1, "centre": "Si2", "centre's_charge": 1.6, "centre's_neighbours": [{"atoms": "Si2–Si5", "group": "SiH₃, which leaves", "length_ang": 2.355, "bond_order": 0.88, "charge": 0.28}, {"atoms": "Si2–F1", "group": "F", "length_ang": 1.653, "bond_order": 0.56, "charge": -0.62, "hydrogen_bonds_accepted": 0, "angle_from_the_leaving_atom": 107}, {"atoms": "Si2–F3", "group": "F", "length_ang": 1.69, "bond_order": 0.53, "charge": -0.63, "hydrogen_bonds_accepted": 0, "angle_from_the_leaving_atom": 91}, {"atoms": "Si2–F4", "group": "F", "length_ang": 1.659, "bond_order": 0.57, "charge": -0.61, "hydrogen_bonds_accepted": 0, "angle_from_the_leaving_atom": 152}, {"atoms": "Si2–N7", "group": "NH₂(O)", "length_ang": 2.008, "bond_order": 0.42, "charge": -0.39, "hydrogen_bonds_accepted": 0, "angle_from_the_leaving_atom": 93}, {"atoms": "Si2–O9", "group": "OH₂", "length_ang": 2.565, "bond_order": 0.13, "charge": -0.8, "hydrogen_bonds_accepted": 0, "angle_from_the_leaving_atom": 75}]}, {"point": "intermediate 2", "what": "an adduct", "molecules": "Si₂H₇NO₂F₃⁻ + 2 H₂O", "free_energy_at_25_C_kJ_per_mol": {"ωB97M-V": -58.1, "PBE0-D3(BJ)": -50.1, "r²SCAN-D4": -53.8, "LC-ωPBE-D3(BJ)": -56.6, "CCSD(T)": -46.0, "ωB97M-V in C-PCM": -58.5}, "energy_without_thermal_terms_by_ωB97M-V_kJ_per_mol": -145.3, "centre": "Si2", "centre's_charge": 1.61, "centre's_neighbours": [{"atoms": "Si2–Si5", "group": "SiH₃, which leaves", "length_ang": 2.396, "bond_order": 0.82, "charge": 0.21}, {"atoms": "Si2–F1", "group": "F", "length_ang": 1.697, "bond_order": 0.51, "charge": -0.64, "hydrogen_bonds_accepted": 0, "angle_from_the_leaving_atom": 93}, {"atoms": "Si2–F3", "group": "F", "length_ang": 1.712, "bond_order": 0.48, "charge": -0.66, "hydrogen_bonds_accepted": 0, "angle_from_the_leaving_atom": 92}, {"atoms": "Si2–F4", "group": "F", "length_ang": 1.754, "bond_order": 0.45, "charge": -0.63, "hydrogen_bonds_accepted": 1, "angle_from_the_leaving_atom": 90}, {"atoms": "Si2–N7", "group": "NH₂(O)", "length_ang": 2.11, "bond_order": 0.34, "charge": -0.38, "hydrogen_bonds_accepted": 0, "angle_from_the_leaving_atom": 88}, {"atoms": "Si2–O9", "group": "OH", "length_ang": 1.753, "bond_order": 0.58, "charge": -0.9, "hydrogen_bonds_accepted": 1, "angle_from_the_leaving_atom": 172}]}, {"point": "saddle 2", "what": "Between the two ends of its descents, Si2–N7 breaks.", "unstable_mode_per_cm": "68i", "that_mode_mostly_changes": ["Si2–N7"], "free_energy_at_25_C_kJ_per_mol": {"ωB97M-V": -40.9, "PBE0-D3(BJ)": -29.5, "r²SCAN-D4": -31.2, "LC-ωPBE-D3(BJ)": -36.6, "CCSD(T)": -30.3, "ωB97M-V in C-PCM": -44.1}, "energy_without_thermal_terms_by_ωB97M-V_kJ_per_mol": -111.7, "centre": "Si2", "centre's_charge": 1.64, "centre's_neighbours": [{"atoms": "Si2–Si5", "group": "SiH₃, which leaves", "length_ang": 2.356, "bond_order": 0.87, "charge": 0.26}, {"atoms": "Si2–F1", "group": "F", "length_ang": 1.724, "bond_order": 0.49, "charge": -0.65, "hydrogen_bonds_accepted": 0, "angle_from_the_leaving_atom": 88}, {"atoms": "Si2–F3", "group": "F", "length_ang": 1.66, "bond_order": 0.56, "charge": -0.62, "hydrogen_bonds_accepted": 0, "angle_from_the_leaving_atom": 110}, {"atoms": "Si2–F4", "group": "F", "length_ang": 1.676, "bond_order": 0.55, "charge": -0.62, "hydrogen_bonds_accepted": 0, "angle_from_the_leaving_atom": 149}, {"atoms": "Si2–N7", "group": "NH₂(O)", "length_ang": 2.848, "bond_order": 0.09, "charge": -0.44, "hydrogen_bonds_accepted": 0, "angle_from_the_leaving_atom": 75}, {"atoms": "Si2–O9", "group": "OH", "length_ang": 1.76, "bond_order": 0.57, "charge": -0.9, "hydrogen_bonds_accepted": 1, "angle_from_the_leaving_atom": 90}]}, {"point": "intermediate 3", "what": "an adduct", "molecules": "Si₂H₄OF₃⁻ + H₃NO + 2 H₂O", "free_energy_at_25_C_kJ_per_mol": {"ωB97M-V": -74.6, "PBE0-D3(BJ)": -68.3, "r²SCAN-D4": -69.8, "LC-ωPBE-D3(BJ)": -71.9, "CCSD(T)": -67.0, "ωB97M-V in C-PCM": -79.7}, "energy_without_thermal_terms_by_ωB97M-V_kJ_per_mol": -151.8, "centre": "Si2", "centre's_charge": 1.64, "centre's_neighbours": [{"atoms": "Si2–Si5", "group": "SiH₃, which leaves", "length_ang": 2.347, "bond_order": 0.88, "charge": 0.26}, {"atoms": "Si2–F1", "group": "F", "length_ang": 1.773, "bond_order": 0.44, "charge": -0.63, "hydrogen_bonds_accepted": 1, "angle_from_the_leaving_atom": 87}, {"atoms": "Si2–F3", "group": "F", "length_ang": 1.742, "bond_order": 0.45, "charge": -0.63, "hydrogen_bonds_accepted": 1, "angle_from_the_leaving_atom": 93}, {"atoms": "Si2–F4", "group": "F", "length_ang": 1.65, "bond_order": 0.58, "charge": -0.61, "hydrogen_bonds_accepted": 0, "angle_from_the_leaving_atom": 121}, {"atoms": "Si2–O9", "group": "OH", "length_ang": 1.658, "bond_order": 0.74, "charge": -0.91, "hydrogen_bonds_accepted": 1, "angle_from_the_leaving_atom": 124}]}, {"point": "saddle 3", "what": "Between the two ends of its descents, Si2–O6 forms.", "unstable_mode_per_cm": "101i", "that_mode_mostly_changes": ["Si2–O6"], "free_energy_at_25_C_kJ_per_mol": {"ωB97M-V": -41.4, "PBE0-D3(BJ)": -31.0, "r²SCAN-D4": -37.7, "LC-ωPBE-D3(BJ)": -38.7, "CCSD(T)": -25.2, "ωB97M-V in C-PCM": -39.2}, "energy_without_thermal_terms_by_ωB97M-V_kJ_per_mol": -124.7, "centre": "Si2", "centre's_charge": 1.62, "centre's_neighbours": [{"atoms": "Si2–Si5", "group": "SiH₃, which leaves", "length_ang": 2.358, "bond_order": 0.86, "charge": 0.25}, {"atoms": "Si2–F1", "group": "F", "length_ang": 1.676, "bond_order": 0.53, "charge": -0.63, "hydrogen_bonds_accepted": 0, "angle_from_the_leaving_atom": 102}, {"atoms": "Si2–F3", "group": "F", "length_ang": 1.753, "bond_order": 0.46, "charge": -0.65, "hydrogen_bonds_accepted": 1, "angle_from_the_leaving_atom": 88}, {"atoms": "Si2–F4", "group": "F", "length_ang": 1.713, "bond_order": 0.48, "charge": -0.66, "hydrogen_bonds_accepted": 0, "angle_from_the_leaving_atom": 93}, {"atoms": "Si2–O6", "group": "O(N)", "length_ang": 2.434, "bond_order": 0.17, "charge": -0.62, "hydrogen_bonds_accepted": 2, "angle_from_the_leaving_atom": 78}, {"atoms": "Si2–O8", "group": "OH", "length_ang": 1.719, "bond_order": 0.64, "charge": -0.9, "hydrogen_bonds_accepted": 1, "angle_from_the_leaving_atom": 158}]}, {"point": "intermediate 4", "what": "an adduct", "molecules": "Si₂H₇NO₂F₃⁻ + 2 H₂O", "free_energy_at_25_C_kJ_per_mol": {"ωB97M-V": -56.7, "PBE0-D3(BJ)": -46.0, "r²SCAN-D4": -52.2, "LC-ωPBE-D3(BJ)": -53.1, "CCSD(T)": -40.3, "ωB97M-V in C-PCM": -62.1}, "energy_without_thermal_terms_by_ωB97M-V_kJ_per_mol": -143.2, "centre": "Si2", "centre's_charge": 1.65, "centre's_neighbours": [{"atoms": "Si2–Si5", "group": "SiH₃, which leaves", "length_ang": 2.403, "bond_order": 0.78, "charge": 0.17}, {"atoms": "Si2–F1", "group": "F", "length_ang": 1.734, "bond_order": 0.47, "charge": -0.66, "hydrogen_bonds_accepted": 0, "angle_from_the_leaving_atom": 88}, {"atoms": "Si2–F3", "group": "F", "length_ang": 1.729, "bond_order": 0.48, "charge": -0.66, "hydrogen_bonds_accepted": 0, "angle_from_the_leaving_atom": 175}, {"atoms": "Si2–F4", "group": "F", "length_ang": 1.722, "bond_order": 0.48, "charge": -0.66, "hydrogen_bonds_accepted": 0, "angle_from_the_leaving_atom": 93}, {"atoms": "Si2–O6", "group": "O(N)", "length_ang": 1.869, "bond_order": 0.45, "charge": -0.64, "hydrogen_bonds_accepted": 0, "angle_from_the_leaving_atom": 88}, {"atoms": "Si2–O10", "group": "OH", "length_ang": 1.789, "bond_order": 0.52, "charge": -0.9, "hydrogen_bonds_accepted": 1, "angle_from_the_leaving_atom": 94}]}, {"point": "saddle 4", "what": "Between the two ends of its descents, Si2–Si5 breaks.", "unstable_mode_per_cm": "103i", "that_mode_mostly_changes": ["Si2–Si5"], "free_energy_at_25_C_kJ_per_mol": {"ωB97M-V": -30.6, "PBE0-D3(BJ)": -20.4, "r²SCAN-D4": -29.4, "LC-ωPBE-D3(BJ)": -14.8, "CCSD(T)": -14.3, "ωB97M-V in C-PCM": -34.8}, "energy_without_thermal_terms_by_ωB97M-V_kJ_per_mol": -107.3, "centre": "Si2", "centre's_charge": 1.92, "centre's_neighbours": [{"atoms": "Si2–Si5", "group": "SiH₃, which leaves", "length_ang": 3.236, "bond_order": 0.18, "charge": -0.21}, {"atoms": "Si2–F1", "group": "F", "length_ang": 1.712, "bond_order": 0.49, "charge": -0.62, "hydrogen_bonds_accepted": 1, "angle_from_the_leaving_atom": 86}, {"atoms": "Si2–F3", "group": "F", "length_ang": 1.646, "bond_order": 0.57, "charge": -0.62, "hydrogen_bonds_accepted": 0, "angle_from_the_leaving_atom": 180}, {"atoms": "Si2–F4", "group": "F", "length_ang": 1.681, "bond_order": 0.52, "charge": -0.64, "hydrogen_bonds_accepted": 0, "angle_from_the_leaving_atom": 85}, {"atoms": "Si2–O6", "group": "O(N)", "length_ang": 1.762, "bond_order": 0.57, "charge": -0.61, "hydrogen_bonds_accepted": 0, "angle_from_the_leaving_atom": 82}, {"atoms": "Si2–O10", "group": "OH", "length_ang": 1.682, "bond_order": 0.69, "charge": -0.92, "hydrogen_bonds_accepted": 0, "angle_from_the_leaving_atom": 75}]}, {"point": "intermediate 5", "what": "an intermediate with the bond broken and a new group on the centre", "molecules": "SiH₄NO₂F₃ + SiH₃⁻ + 2 H₂O", "free_energy_at_25_C_kJ_per_mol": {"ωB97M-V": -52.5, "PBE0-D3(BJ)": -45.4, "r²SCAN-D4": -51.7, "LC-ωPBE-D3(BJ)": -35.9, "CCSD(T)": -44.7, "ωB97M-V in C-PCM": -61.3}, "energy_without_thermal_terms_by_ωB97M-V_kJ_per_mol": -126.5, "centre": "Si2", "centre's_charge": 2.01, "centre's_neighbours": [{"atoms": "Si2–Si5", "group": "SiH₃, which leaves", "length_ang": 5.602, "bond_order": 0, "charge": -0.28}, {"atoms": "Si2–F1", "group": "F", "length_ang": 1.685, "bond_order": 0.52, "charge": -0.64, "hydrogen_bonds_accepted": 0, "angle_from_the_leaving_atom": 90}, {"atoms": "Si2–F3", "group": "F", "length_ang": 1.685, "bond_order": 0.52, "charge": -0.64, "hydrogen_bonds_accepted": 0, "angle_from_the_leaving_atom": 87}, {"atoms": "Si2–F4", "group": "F", "length_ang": 1.636, "bond_order": 0.6, "charge": -0.6, "hydrogen_bonds_accepted": 0, "angle_from_the_leaving_atom": 110}, {"atoms": "Si2–O6", "group": "O(N)", "length_ang": 1.715, "bond_order": 0.62, "charge": -0.62, "hydrogen_bonds_accepted": 0, "angle_from_the_leaving_atom": 8}, {"atoms": "Si2–O10", "group": "OH", "length_ang": 1.667, "bond_order": 0.69, "charge": -0.89, "hydrogen_bonds_accepted": 1, "angle_from_the_leaving_atom": 131}], "imaginary_modes_counted_as_real_per_cm": ["11i"]}, {"point": "saddle 5", "what": "Between the two ends of its descents, H14 moves from N7 to Si5.", "unstable_mode_per_cm": "1038i", "that_mode_mostly_changes": ["N7–H14", "Si5–H14"], "free_energy_at_25_C_kJ_per_mol": {"ωB97M-V": -50.3, "PBE0-D3(BJ)": -46.2, "r²SCAN-D4": -56.6, "LC-ωPBE-D3(BJ)": -37.6, "CCSD(T)": -40.8, "ωB97M-V in C-PCM": -58.6}, "energy_without_thermal_terms_by_ωB97M-V_kJ_per_mol": -113.5, "centre": "Si2", "centre's_charge": 2.0, "centre's_neighbours": [{"atoms": "Si2–Si5", "group": "SiH₃, which leaves", "length_ang": 5.34, "bond_order": 0, "charge": -0.08}, {"atoms": "Si2–F1", "group": "F", "length_ang": 1.679, "bond_order": 0.51, "charge": -0.65, "hydrogen_bonds_accepted": 0, "angle_from_the_leaving_atom": 91}, {"atoms": "Si2–F3", "group": "F", "length_ang": 1.703, "bond_order": 0.51, "charge": -0.64, "hydrogen_bonds_accepted": 0, "angle_from_the_leaving_atom": 87}, {"atoms": "Si2–F4", "group": "F", "length_ang": 1.639, "bond_order": 0.59, "charge": -0.6, "hydrogen_bonds_accepted": 0, "angle_from_the_leaving_atom": 103}, {"atoms": "Si2–O6", "group": "O(N)", "length_ang": 1.703, "bond_order": 0.64, "charge": -0.64, "hydrogen_bonds_accepted": 0, "angle_from_the_leaving_atom": 16}, {"atoms": "Si2–O10", "group": "OH", "length_ang": 1.671, "bond_order": 0.69, "charge": -0.89, "hydrogen_bonds_accepted": 1, "angle_from_the_leaving_atom": 137}], "other_changing_bonds": [{"atoms": "Si5–H14", "length_ang": 1.923, "bond_order": 0.47}, {"atoms": "N7–H14", "length_ang": 1.26, "bond_order": 0.46}], "other_imaginary_modes_counted_as_real_per_cm": ["22i"]}, {"point": "the products' complex", "molecules": "SiH₃NO₂F₃⁻ + SiH₄ + 2 H₂O", "free_energy_at_25_C_kJ_per_mol": {"ωB97M-V": -170.7, "PBE0-D3(BJ)": -144.9, "r²SCAN-D4": -161.2, "LC-ωPBE-D3(BJ)": -157.1, "CCSD(T)": -164.5, "ωB97M-V in C-PCM": -175.1}, "energy_without_thermal_terms_by_ωB97M-V_kJ_per_mol": -244.4, "centre": "Si2", "centre's_charge": 1.99, "centre's_neighbours": [{"atoms": "Si2–Si5", "group": "SiH₄, which leaves", "length_ang": 4.102, "bond_order": 0, "charge": 0.57}, {"atoms": "Si2–F1", "group": "F", "length_ang": 1.69, "bond_order": 0.51, "charge": -0.65, "hydrogen_bonds_accepted": 0}, {"atoms": "Si2–F3", "group": "F", "length_ang": 1.699, "bond_order": 0.5, "charge": -0.65, "hydrogen_bonds_accepted": 0}, {"atoms": "Si2–F4", "group": "F", "length_ang": 1.645, "bond_order": 0.58, "charge": -0.61, "hydrogen_bonds_accepted": 0}, {"atoms": "Si2–O6", "group": "O(N)", "length_ang": 1.687, "bond_order": 0.66, "charge": -0.65, "hydrogen_bonds_accepted": 0}, {"atoms": "Si2–O8", "group": "OH", "length_ang": 1.674, "bond_order": 0.69, "charge": -0.89, "hydrogen_bonds_accepted": 1}]}], "barrier": {"at_25_C_kJ_per_mol": {"ωB97M-V": 46.3, "PBE0-D3(BJ)": 48.4, "r²SCAN-D4": 45.1, "LC-ωPBE-D3(BJ)": 57.0, "CCSD(T)": 52.7, "ωB97M-V in C-PCM": 51.7}, "range_over_the_methods_kJ_per_mol": 11.9, "that_range_as_percent_of_ωB97M-V's_barrier": 26, "by_ωB97M-V_it_runs": "from the separate reactants to held point 1", "its_parts_by_ωB97M-V_kJ_per_mol": {"energy_in_a_vacuum": -47.0, "the_continuum": 34.5, "zero_point_energy": 4.5, "thermal_enthalpy": -0.6, "minus_T_times_entropy": 54.8}, "the_same_rise_by_the_structures'_B3LYP-D4_kJ_per_mol": 49.8}, "rates": [{"celsius": 25, "barrier_by_ωB97M-V_kJ_per_mol": 46.3, "log10_of_the_rate_per_second_with_1_mol_per_L_of_etchant": {"ωB97M-V": 4.7, "PBE0-D3(BJ)": 4.3, "r²SCAN-D4": 4.9, "LC-ωPBE-D3(BJ)": 2.8, "CCSD(T)": 3.6, "ωB97M-V in C-PCM": 3.7}, "log10_of_the_dilute_rate_constant_from_the_separate_reactants_by_ωB97M-V_L_per_mol_s": 4.7}, {"celsius": 80, "barrier_by_ωB97M-V_kJ_per_mol": 56.4, "log10_of_the_rate_per_second_with_1_mol_per_L_of_etchant": {"ωB97M-V": 4.5, "PBE0-D3(BJ)": 4.2, "r²SCAN-D4": 4.7, "LC-ωPBE-D3(BJ)": 4.1, "CCSD(T)": 3.8, "ωB97M-V in C-PCM": 3.7}}], "net_reaction": {"about": "That bond's reaction with the neutral reagent, between separate molecules in the continuum with no explicit water, each at 1 mol/L but for water, which is pure. Against eight measured equilibria, ωB97M-V's net reactions are 28 kJ/mol (109%) too favourable for the four in which HF replaces a borate's OH, and 6 (47%) off on average for the rest.", "smiles": "F[Si](F)(F)[SiH3] + NO >> NO[Si](F)(F)F + [SiH4]", "free_energy_at_25_C_kJ_per_mol": {"ωB97M-V": -101.6, "PBE0-D3(BJ)": -82.5, "r²SCAN-D4": -100.8, "LC-ωPBE-D3(BJ)": -85.7, "CCSD(T)": -102.1, "ωB97M-V in C-PCM": -103.9}, "energy_without_thermal_terms_by_ωB97M-V_kJ_per_mol": -99.6}, "other_saddles_or_held_points": {"about": "These are the structures' own B3LYP-D4 energies, with no thermal terms, above the reactants' complex. None is on the paths above.", "list": [{"between": ["intermediate 3", "intermediate 1"], "is_a_saddle": true, "energy_kJ_per_mol": 2.6, "changing_bonds_ang": ["Si–N 3.00", "N–H 1.96"]}]}, "starts_in_the_search": 9035, "doubts": ["Some of these results are doubtful; see the notes after them."], "series": ["Si–SiH₃, with F or SiH₃ on the centre, in which what changes is the number of SiH₃ groups on the centre", "Si–SiH₃, with H or F on the centre, in which what changes is the number of F groups on the centre", "Si–SiH₃, with OH or F on the centre, in which what changes is the number of F groups on the centre", "MF₃–M′H₃, in which what changes is the elements M and M′", "SiF₃ bound to a larger piece of Si or SiGe, in which what changes is the group that leaves", "SiF₃ bound to a substituted Si, in which what changes is the group that leaves", "SiF₃ bound to a dopant, in which what changes is the group that leaves", "SiF₃–SiH₃ with each etchant"], "structures_ang": {"the separate cluster": ["F 1.771 1.424 -0.032", "Si 0.214 1.066 0.100", "F -0.516 1.972 -1.004", "F -0.239 1.682 1.509", "Si -0.243 -1.211 -0.113", "H 0.232 -1.633 -1.451", "H 0.488 -1.914 0.967", "H -1.707 -1.386 0.023"], "the reactants' complex": ["F 1.339 0.013 2.339", "Si 0.049 0.963 2.266", "F -0.244 1.326 3.806", "F 0.600 2.331 1.634", "Si -1.901 0.165 1.267", "O 1.078 -1.178 -1.237", "N 1.746 0.029 -0.839", "O -0.840 -0.563 -2.820", "O -0.044 -2.236 0.848", "O -0.090 1.935 -1.569", "H -2.817 1.333 1.369", "H -2.427 -0.932 2.107", "H -1.719 -0.203 -0.144", "H 2.125 -0.130 0.101", "H -0.053 -0.816 -2.198", "H 2.578 0.121 -1.433", "H -0.498 -0.662 -3.720", "H 0.412 -1.818 0.036", "H 0.654 -2.317 1.512", "H -0.580 1.299 -2.125", "H 0.632 1.342 -1.198"], "held point 1": ["F 1.229 -0.510 2.927", "Si 0.219 0.708 2.664", "F -0.215 1.171 4.141", "F 1.138 1.908 2.126", "Si -1.654 0.304 1.336", "O 1.095 -1.335 -1.149", "N 1.784 -0.180 -0.647", "O -0.519 -0.541 -2.900", "O 0.045 -2.467 0.898", "O -0.874 2.103 -2.338", "H -2.447 1.554 1.450", "H -2.410 -0.825 1.919", "H -1.255 0.077 -0.064", "H 2.589 -0.026 -1.263", "H 0.172 -0.903 -2.187", "H 1.176 0.631 -0.817", "H -0.090 -0.657 -3.760", "H 0.479 -2.009 0.084", "H 0.695 -2.383 1.610", "H -0.732 1.140 -2.540", "H -0.423 2.241 -1.492"], "intermediate 1": ["F 1.302 2.775 1.144", "Si 1.597 1.359 0.361", "F 3.188 1.817 0.024", "F 2.108 0.174 1.374", "Si 1.095 0.985 -1.908", "O -0.604 -0.360 0.245", "N -0.234 0.843 0.870", "O -1.992 -1.773 2.037", "O 0.931 -2.535 -0.007", "O -2.817 -0.036 -1.178", "H 1.394 -0.416 -2.305", "H 1.955 1.865 -2.747", "H -0.318 1.293 -2.243", "H -0.329 0.741 1.892", "H -0.908 1.576 0.608", "H -1.464 -1.262 1.360", "H -1.367 -2.420 2.397", "H 0.441 -1.674 0.102", "H 1.519 -2.386 -0.762", "H -1.979 -0.161 -0.642", "H -3.518 -0.406 -0.623"], "saddle 1": ["F 1.291 2.564 0.646", "Si 1.448 1.027 0.057", "F 3.078 1.164 -0.365", "F 1.875 0.206 1.433", "Si 0.824 1.088 -2.214", "O -0.905 -0.637 0.472", "N -0.434 0.678 0.663", "O -0.842 -1.883 2.819", "O 1.268 -1.439 -0.627", "O -3.207 -0.572 -0.831", "H 1.825 0.423 -3.088", "H 0.727 2.507 -2.674", "H -0.503 0.468 -2.480", "H -0.501 0.906 1.665", "H -1.082 1.327 0.196", "H 0.096 -1.933 3.051", "H -0.858 -1.423 1.930", "H 1.795 -1.927 0.023", "H 0.354 -1.333 -0.203", "H -2.348 -0.608 -0.316", "H -3.901 -0.605 -0.157"], "intermediate 2": ["F -0.757 3.050 -0.318", "Si -0.388 1.507 0.285", "F -0.387 2.003 1.924", "F -0.277 0.821 -1.325", "Si -2.693 0.865 0.392", "O 1.489 -0.592 1.237", "N 0.097 -0.408 1.026", "O 2.262 -2.562 -0.583", "O 1.347 1.756 0.262", "O 0.116 -1.764 -2.236", "H -3.507 1.690 1.341", "H -2.931 -0.550 0.833", "H -3.404 0.970 -0.921", "H -0.212 -1.153 0.390", "H -0.361 -0.570 1.929", "H 3.123 -2.337 -0.970", "H 2.107 -1.873 0.101", "H 1.700 1.759 -0.639", "H 1.827 0.296 0.918", "H -0.031 -0.842 -1.947", "H 0.882 -2.066 -1.699"], "saddle 2": ["F 1.995 2.602 0.463", "Si 1.931 0.995 -0.157", "F 3.507 1.027 -0.674", "F 2.130 0.468 1.423", "Si 0.516 1.797 -1.861", "O -0.794 -0.835 0.432", "N -0.716 0.545 0.794", "O -0.916 -2.511 2.644", "O 1.596 -0.661 -0.652", "O -2.967 -1.328 -1.231", "H -0.429 0.776 -2.400", "H 1.287 2.294 -3.046", "H -0.319 2.951 -1.421", "H -0.731 0.572 1.818", "H -1.594 0.965 0.476", "H -0.095 -2.357 3.135", "H -0.848 -1.922 1.859", "H 2.136 -1.325 -0.191", "H 0.071 -0.975 -0.053", "H -2.198 -1.181 -0.636", "H -3.564 -1.897 -0.722"], "intermediate 3": ["F 0.603 1.504 1.471", "Si 0.277 1.226 -0.250", "F -0.055 1.071 -1.952", "F 1.153 2.585 -0.579", "Si -2.002 1.369 0.291", "O 1.999 -0.081 3.118", "N 2.246 -1.049 2.099", "O -0.159 -2.438 -1.336", "O 1.129 -0.196 -0.263", "O -1.639 -0.807 -3.148", "H -2.928 1.129 -0.850", "H -2.326 2.715 0.845", "H -2.342 0.378 1.351", "H 3.263 -1.169 2.063", "H 1.864 -1.934 2.447", "H -0.748 -2.013 -1.994", "H 0.326 -1.676 -0.947", "H 1.539 -0.503 0.601", "H 1.476 0.607 2.652", "H -2.551 -0.649 -2.860", "H -1.126 -0.067 -2.759"], "saddle 3": ["F 0.886 -2.930 1.228", "Si 0.364 -1.412 0.749", "F 1.892 -0.660 1.163", "F -1.211 -1.952 0.346", "Si 1.043 -1.358 -1.508", "O -0.498 0.737 -0.002", "N -1.606 0.993 0.798", "O -0.286 -0.832 2.232", "O 1.654 2.141 0.808", "O -1.233 1.546 -2.462", "H -0.058 -1.562 -2.497", "H 1.706 -0.078 -1.895", "H 2.052 -2.422 -1.821", "H 0.814 1.724 0.480", "H -1.682 1.992 1.040", "H -0.932 1.216 -1.572", "H 0.384 -0.384 2.767", "H -2.482 0.710 0.335", "H 2.150 1.353 1.088", "H -1.472 0.746 -2.951", "H -1.485 0.431 1.672"], "intermediate 4": ["F 0.517 -2.994 -0.835", "Si -0.452 -1.694 -0.219", "F -1.435 -1.832 -1.634", "F -1.490 -2.796 0.602", "Si 1.082 -1.540 1.624", "O 0.633 -0.491 -1.152", "N -0.054 0.488 -1.869", "O 1.132 2.771 -0.770", "O -0.501 2.015 1.284", "O -1.427 -0.287 0.299", "H 2.524 -1.373 1.235", "H 1.107 -2.759 2.504", "H 0.860 -0.416 2.598", "H -0.117 0.248 -2.868", "H -1.008 0.575 -1.472", "H 0.570 2.585 0.026", "H 0.859 3.649 -1.076", "H -0.858 1.140 0.960", "H -0.011 1.797 2.091", "H -2.366 -0.491 0.402", "H 0.433 1.404 -1.730"], "saddle 4": ["F -2.099 -0.212 0.049", "Si -1.126 -1.375 -0.746", "F -2.179 -1.550 -2.000", "F 0.044 -2.400 -1.383", "Si 0.931 -1.017 1.726", "O -0.238 0.012 -1.372", "N 1.144 0.003 -1.347", "O 1.316 2.735 -0.806", "O -0.971 2.285 0.685", "O -1.563 -2.561 0.363", "H 2.014 -0.238 2.468", "H 1.272 -2.408 2.233", "H -0.224 -0.699 2.659", "H 1.445 1.003 -1.364", "H 1.410 -0.422 -0.382", "H 0.494 2.637 -0.265", "H 1.081 3.361 -1.508", "H -1.304 1.394 0.453", "H -0.792 2.242 1.637", "H -2.194 -2.250 1.027", "H 1.540 -0.540 -2.127"], "intermediate 5": ["F -0.362 -0.984 -2.044", "Si -1.341 0.326 -1.638", "F -2.326 1.602 -1.144", "F -2.624 -0.407 -2.344", "Si -1.039 -1.144 3.759", "O -1.086 0.050 0.035", "N -0.223 -0.939 0.515", "O 2.338 0.910 -2.446", "O 2.359 0.008 0.129", "O -0.376 1.325 -2.559", "H -0.462 -2.218 4.679", "H -2.503 -1.328 4.156", "H -0.750 0.050 4.667", "H -0.452 -1.056 1.579", "H -0.375 -1.833 0.028", "H 2.788 1.759 -2.578", "H 1.377 1.108 -2.556", "H 2.511 0.768 0.711", "H 2.401 0.375 -0.792", "H 0.779 -0.632 0.391", "H -0.633 2.260 -2.548"], "saddle 5": ["F 2.022 -0.818 -1.800", "Si 0.375 -0.550 -1.992", "F -1.306 -0.329 -2.144", "F 0.262 -1.882 -2.939", "Si -0.590 -2.454 2.903", "O 0.253 -0.739 -0.304", "N -0.913 -0.482 0.431", "O -0.438 2.307 0.960", "O 1.643 2.750 -0.806", "O 0.690 0.933 -2.697", "H 0.142 -3.757 2.642", "H -1.818 -2.988 3.617", "H 0.202 -1.948 4.093", "H -0.850 -1.239 1.435", "H -0.905 0.526 0.692", "H -1.146 2.905 0.677", "H 0.312 2.495 0.344", "H 1.422 2.114 -1.523", "H 2.488 2.438 -0.446", "H -1.743 -0.683 -0.139", "H -0.102 1.401 -3.003"], "the products' complex": ["F -0.714 -0.208 -1.678", "Si 0.405 0.879 -1.026", "F 1.496 1.996 -0.355", "F -0.527 2.129 -1.547", "Si -1.924 2.365 2.006", "O 0.182 0.298 0.542", "N -0.570 -0.886 0.825", "O 1.567 0.293 -2.079", "O 1.780 -2.486 -2.394", "O 0.815 -3.150 0.134", "H -1.355 1.388 2.965", "H -0.863 3.271 1.509", "H -2.562 1.649 0.876", "H 0.308 -2.326 0.414", "H -0.769 -0.805 1.826", "H 2.435 0.712 -1.978", "H 1.721 -1.507 -2.355", "H -2.955 3.174 2.706", "H 1.457 -2.769 -1.508", "H 1.545 -3.222 0.767", "H -1.473 -0.796 0.348"]}, "notes_on_the_results": {"doubts": ["The highest point of the climb is held point 1, and no saddle, so the barrier is only a rough one."]}, "run_times": ["search by a learned potential (OrbMol-v2) plus a model of solvation, 2 runs (13 to 21 atoms): 217 to 1,582 s each on 16 vCPUs (AMD EPYC).", "convergence of saddles, with the descents to their ends, by B3LYP-D4 in C-PCM water, in PySCF, 21 runs (21 atoms): 49 to 633 s each on 8 vCPUs (AMD EPYC, Intel Xeon).", "relaxation of the lowest candidates by B3LYP-D4 in C-PCM water, in PySCF, 7 runs (21 atoms): 74 to 557 s each on 8 vCPUs (AMD EPYC, Intel Xeon).", "vibrations by B3LYP-D4 in C-PCM water, in PySCF, 13 runs (21 atoms): 375 to 663 s each on 16 vCPUs (AMD EPYC, Intel Xeon).", "def2-TZVPD single points in PySCF, in four functionals in SMD water, and in ωB97M-V also in C-PCM and a vacuum, 22 runs (5 to 21 atoms): 28 to 945 s each on 4 vCPUs (AMD EPYC, Intel Xeon).", "search by a learned potential (OrbMol-v2) plus a model of solvation, 4 runs (5 to 8 atoms): 16 to 191 s each on 4 vCPUs (AMD EPYC).", "relaxation of the lowest candidates by B3LYP-D4 in C-PCM water, in PySCF, 5 runs (5 to 13 atoms): 15 to 147 s each on 4 vCPUs (AMD EPYC).", "vibrations by B3LYP-D4 in C-PCM water, in PySCF, 5 runs (5 to 13 atoms): 13 to 181 s each on 4 vCPUs (AMD EPYC, Intel Xeon)."]}